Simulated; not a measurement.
{"formula": "SnGeTe2", "space_group": "R3m", "property": "barrier to an ion's migration", "of": {"ion": "Sn", "charge": 2, "mechanism": "vacancy", "path": "the easiest"}, "method": {"name": "r²SCAN+rVV10 in a supercell, on paths from nudged elastic bands in the learned potential PET-MAD", "program": "The DFT code, with UPET 0.3.1 and ASE 3.30 for the paths", "known_error": "For doubly charged ions in crystals without moments we have compared only four barriers with measurements, which plain r²SCAN missed by 0.1 to 0.3 eV, three of them too low."}, "notes": ["The barrier is the least energy, above the lowest form of one isolated vacancy, at which the hops that were found join into an endless path. The energy to make the vacancy, its binding to other defects, and zero-point motion are left out.", "The potential's own figures and the size corrections come from structures that the learned potential PET-MAD relaxed and DFT didn't. The potential was trained on r²SCAN, and has no notion of charge.", "Each energy has its own size correction, for the strain between the defect and its periodic copies, which the potential finds in a cell of 256 atoms.", "The search follows a limited number of forms and hops, and can miss a lower path.", "Fixed settings of the search for hops, unless a run says otherwise: BFGS relaxes the defect's forms to 0.015 eV/Å or for 150 steps, whichever comes first. Each hop is first relaxed halfway along, in up to 5 of the roomiest ways past the atoms in between. Only hops that may bear on a barrier, and a few more, get a band, by one of those ways. Another way gets one only if its middle lies below that band's top, so a lower way can be missed. A band starts with 5 to 9 images between its ends, and has springs of 1 eV/Å² and the improved tangent. FIRE moves it to 0.3 eV/Å or for 25 steps, and then, with its top image climbing and looser limits for the others, to 0.04 eV/Å or for 80 steps. A band that passes a resting place is split there. A top image that hasn't settled is then moved on its own, by BFGS. A hop is given up if its ends relax to other places, if over 0.12 eV/Å is left on its top image, or if an atom jumps over 2.2 Å between images. In a larger cell BFGS relaxes each form and saddle to 0.01 eV/Å or for 110 steps, with a saddle kept from moving along its unstable mode, or along its band if none is found. It counts as lost there if its fastest atom's distance to one of its 4 nearest neighbours changes by over 0.3 Å. Any band still running 120 minutes into the search is stopped, and so is any relaxation at 180 minutes.", "Fixed settings of the denser bands in PET-MAD: up to 12 hops that still have no saddle, and may decide the easiest path or the barrier that was asked for, get such bands from two starts, and keep the lower. Those have 7 to 35 images between their ends, whatever number the run has set, and springs of 5 eV/Å². FIRE moves them whole for up to 250 steps, and only then do their top images climb, by BFGS. They are given up 220 minutes into the search, and in this potential the search's other two limits on time are 180 minutes longer than usual.", "Fixed settings of DFT's correction of a hop: it takes up to 10 quasi-Newton steps, which start from the potential's force constants and move no atom over 0.2 Å. They end once the next is predicted to change the energy by under 0.02 eV, or 0.06 after the last that is allowed, and that change is added. A saddle whose first forces reach 0.15 eV/Å (rms) is also tested by a step off it, if any step is left.", "The values leave out spin–orbit coupling.", "The remaining notes are on the crystal's structure and ground state.", "With spin–orbit coupling a gap in r²SCAN+rVV10 is usually too narrow, so it needn't be nearer the real one than the gap without."], "caution": "Some of these results are doubtful; see the notes after them.", "values": {"barrier_eV": 0.59, "path_crosses_the_crystal": "in the ab plane", "hops_calculated_in_DFT": [{"between": "two Sn sites", "length_Å": 4.18, "direction": "along a", "saddle_above_the_lowest_form_eV": 0.59}], "neighbours_of_the_moving_ion": {"at_the_limiting_saddle": "2 Te at 2.83 to 3.00 Å, 4 more Te at 3.36 to 4.06 Å and 2 Ge at 4.20 to 4.40 Å", "nearest_other_atom_there": "Sn at 3.25 Å", "nearest_Te_there_had_they_not_moved": "2.70 to 2.94 Å", "nearest_Te_when_it_is_on_its_lattice_site": "3 at 2.96 Å"}, "size_correction_in_the_barrier_eV": -0.04, "by_the_learned_potential_alone": {"barrier_eV": 0.72, "energies_along_the_limiting_hop_without_size_correction_eV": [0.0, 0.3, 0.75, 0.68, 0.63, 0.68, 0.75, 0.32, 0.0], "limiting_hop_bows_by_Å": 0.7}}, "structure": {"cell": {"a": 4.184, "c": 24.708}, "sites": [["Sn", "3a", 0, 0, 0], ["Ge", "3a", 0, 0, 0.1752], ["Te", "3a", 0, 0, 0.5974], ["Te", "3a", 0, 0, 0.7841]], "relaxed_in": "r²SCAN+rVV10", "starting_structure": "a calculated one from the Alexandria database"}, "ground_state": {"method": "r²SCAN+rVV10", "program": "dft", "energy_above_hull_meV_per_atom": 63, "magnetic_order": "none"}, "notes_on_the_results": {"notes": ["The supercell has 64 atoms and repeats every 12.7 Å, with the crystal's lattice held. The vacancy is made by removing Sn²⁺, against a uniform background charge, so no polaron goes with it. The crystal's gap is too narrow to tell whether the vacancy keeps that charge, or passes some of it to the bands.", "For the vacancy, DFT's energy is that of a structure which the potential relaxed and DFT didn't, since DFT's forces on it were already small.", "In the potential, and before any correction for the cell's size, the limiting hop has a resting place on the way, 0.12 eV below the saddle.", "On the potential's vacancy and saddle, r²SCAN+rVV10 found forces of 0.06 eV/Å (rms). Relaxing the saddle in r²SCAN+rVV10 moved atoms by up to 0.12 Å. That took 1 step for the saddle.", "No barrier is given for all three directions, since Sn's sites don't join up in all three directions by hops of up to 6.3 Å, the longest that the search follows.", "To the potential this lattice is squeezed, with a mean pressure of 0.6 GPa, which can shift its own values.", "In the supercell the potential has 0.75 eV for the saddle that limits its own easiest path, and on the same structures, with no atom moved, a second potential, PET-OMat, has 0.62 eV.", "The remaining notes are on the crystal's structure and ground state.", "Another structure of this formula, one from Alexandria in space group R-3m, lies 27 meV per atom below the crystal.", "In r²SCAN+rVV10, a gap as narrow as this crystal's is often half the real one, or less."]}, "run_times": {"this_property": ["The learned potential PET-MAD, relaxations and nudged elastic bands for a vacancy's hops, then single points of the smaller cell in PET-OMat (63 atoms, at least 1 path, minima and saddles relaxed again with 255 atoms): 98 s on 16 vCPUs (AMD EPYC).", "The learned potential PET-MAD, finite-difference Hessian to precondition DFT's steps, 2 runs (63 atoms): 42 to 43 s each on 4 vCPUs (AMD EPYC).", "r²SCAN+rVV10 single point, 3 runs (63 atoms, 4 k-points, charged cell): 16 to 22 s each on 16 vCPUs (AMD EPYC), summing to 60 s.", "Together these used 48 vCPU-minutes."]}}